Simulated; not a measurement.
{"material": "ScRu on CdSe(10-10)", "family": "metallic compounds on III–V and II–VI semiconductors", "design": {"semiconductor": "CdSe", "face": "(10-10)", "contact": "ScRu"}, "name": "ScRu on CdSe(10-10)", "semiconductor": "CdSe", "semiconductor_face": "(10-10)", "contact": "ScRu", "contact_structure": "relaxed from COD 1523180", "contact_space_group": "Pm-3m", "spin": "none, so any magnetic order is left out", "terminating_element": null, "segregated_element": null, "method": "Periodic cells of alternating semiconductor and contact, each with two interfaces and its own orientation of the contact, which takes the strain. The learned potential PET-MAD chose each cell's endings and arrangement. Our DFT code then relaxed all but the semiconductor's middle in r²SCAN (PAW, 480 eV). A barrier joins r²SCAN's Fermi level to the bulk's HSE06 band edges through the electrostatic potential in that middle, with spin–orbit coupling in the valence edge. It and the interface energy are means of the cell's two interfaces. The interface energy is against the bulk semiconductor and the strained contact, whose strain energy is the learned potential's, at the chemical potentials given, which are in the middle of any range that is left free, and against the pure element for any added atoms. That with no reservoir has each cell at the potentials that favour it least, of those that the two crystals allow. A relaxation has settled once its forces are under 0.12 eV/Å and the next step promises under 0.03 eV, or once they are under 0.35 eV/Å and two steps have gained under 0.03 eV.", "check_against_measurements": {"summary": "This method failed its comparison with measurements on such contacts. Against 47 published barriers of cleanly laid contacts on III–V crystals, nearly all pure metals and two on an antimony-covered face, it was 0.30 eV off (root mean square), and 0.19 eV too low on average. The difference between two contacts on one crystal was 0.22 eV off, which is worse than the 0.17 eV of predicting none, though the difference between two semiconductors under one metal did beat that. These compounds, the ordered alloys and interface energies are unchecked. So these values are this method's, and aren't known to be a real contact's.", "properties": {}}, "notes": ["every interface is clean and at 0 K; the search lets the outer 3 to 4 Å of each crystal mix, which for a reactive metal can take up most or all of the contact, as that may be only 11 Å thick", "the search is short and can miss the lowest arrangement, and the barriers have no image lowering or band bending", "the k-mesh is shifted to leave out the zone's centre, so states at a band's very edge aren't sampled; a negative barrier means that the Fermi level lies in the band, and its size is rough", "VASP supplied the band edges' small steps from the k-mesh to the true extrema, and the spin–orbit shift", "the comparison with measurements above has no II–VI crystal; in a separate one, electron barriers on ZnS, ZnTe and CdTe were nearly 0.4 eV too low"], "caution": "Some of these results are doubtful; see the notes after them.", "electron_barrier_eV": -0.49, "hole_barrier_eV": 1.91, "hse06_band_gap_eV": 1.41, "interface_energy_J_per_m2": -0.65, "interface_energy_with_no_reservoir_J_per_m2": 0.05, "values_are": "means over the cells", "cells_without_a_result": 0, "barrier_standard_error_eV": 0.14, "barrier_standard_error_is": "from the 0.14 eV by which such a contact's cells usually scatter", "chemical_potentials_against_the_elements_eV": {"Cd": -0.76, "Se": -0.76, "Sc": -0.58, "Ru": -0.58}, "cells": [{"contact_face": "(210)", "contact_strains_percent": [2.1, -0.7], "area_angstrom2": 92.4, "formula": "Cd37Ru32Sc38Se43", "electron_barrier_eV": -0.49, "hole_barrier_eV": 1.91, "interface_energy_J_per_m2": -0.65, "rough_electron_barriers_at_the_semiconductors_upper_and_lower_faces_from_the_field_in_its_middle_eV": [-0.36, -0.63], "depth_of_the_deepest_atom_whose_bonding_differs_from_the_bulks_angstrom": 5.2, "k_mesh": [4, 2, 1], "largest_force_eV_per_angstrom": 0.094, "relaxation_settled": true, "thickest_mixed_layer_angstrom": 2.6, "contact_atoms": 70, "contact_atoms_over_3.6_angstrom_from_the_semiconductors": 38, "structure_from_the_learned_potential": {"lattice_angstrom": [[0.0, 7.089, 0.0], [-13.038, 0.0, 0.0], [0.398, 2.719, 36.391]], "species": ["Sc", "Sc", "Sc", "Sc", "Ru", "Ru", "Ru", "Ru", "Sc", "Sc", "Sc", "Sc", "Ru", "Ru", "Ru", "Ru", "Sc", "Sc", "Sc", "Sc", "Se", "Cd", "Se", "Cd", "Cd", "Se", "Cd", "Se", "Se", "Se", "Sc", "Se", "Se", "Cd", "Cd", "Se", "Cd", "Cd", "Se", "Cd", "Se", "Cd", "Se", "Cd", "Se", "Cd", "Se", "Cd", "Se", "Cd", "Se", "Cd", "Se", "Cd", "Se", "Cd", "Se", "Cd", "Se", "Cd", "Se", "Cd", "Se", "Cd", "Se", "Cd", "Se", "Cd", "Se", "Cd", "Se", "Cd", "Se", "Cd", "Se", "Cd", "Se", "Cd", "Se", "Cd", "Se", "Cd", "Se", "Cd", "Se", "Cd", "Cd", "Cd", "Se", "Se", "Se", "Se", "Se", "Se", "Cd", "Cd", "Cd", "Sc", "Se", "Se", "Se", "Se", "Sc", "Sc", "Sc", "Sc", "Ru", "Ru", "Ru", "Ru", "Sc", "Sc", "Sc", "Sc", "Ru", "Ru", "Ru", "Ru", "Sc", "Sc", "Sc", "Sc", "Ru", "Ru", "Ru", "Ru", "Sc", "Sc", "Sc", "Sc", "Ru", "Ru", "Ru", "Ru", "Sc", "Sc", "Sc", "Sc", "Ru", "Ru", "Ru", "Ru", "Sc", "Sc", "Sc", "Sc", "Ru", "Ru", "Ru", "Ru"], "cartesian_positions_angstrom": [[-3.373, 5.493, -15.531], [-0.097, 5.525, -15.53], [-9.839, 5.476, -15.521], [-6.616, 5.476, -15.485], [-11.542, 0.508, -14.762], [-1.706, 0.505, -14.742], [-8.259, 0.454, -14.719], [-4.96, 0.482, -14.62], [-6.596, 2.669, -14.271], [-9.958, 2.648, -14.23], [-3.26, 2.653, -14.182], [-0.088, 2.684, -14.106], [-11.578, 4.778, -13.375], [-1.662, 4.798, -13.338], [-8.303, 4.644, -13.329], [-4.925, 4.558, -13.164], [-9.98, 6.749, -12.677], [-3.353, 6.684, -12.637], [-6.656, 6.603, -12.598], [-0.123, -0.168, -12.594], [-8.198, 1.806, -12.34], [-5.073, 2.042, -11.915], [-0.079, 4.424, -11.481], [-10.277, 3.581, -11.26], [-3.028, 3.951, -11.112], [-8.505, 5.542, -10.792], [-6.046, 4.336, -10.608], [-1.89, 1.082, -10.776], [-11.295, 0.965, -10.631], [-5.176, -0.004, -10.333], [-0.068, 2.534, -9.625], [-2.152, 4.214, -8.409], [-11.007, 4.139, -8.333], [-2.275, -0.166, -8.391], [-10.852, 6.818, -8.275], [-6.491, 4.214, -7.989], [-6.475, 6.89, -7.947], [-8.796, 3.418, -6.873], [-8.754, 0.733, -6.985], [-4.257, 3.43, -6.838], [-4.231, 0.779, -6.874], [-13.068, 3.528, -6.74], [-13.09, 0.836, -7.08], [-4.346, 7.088, -4.391], [-4.346, 4.424, -4.391], [-13.038, 7.088, -4.391], [-13.038, 4.424, -4.391], [-8.692, 7.088, -4.391], [-8.692, 4.424, -4.391], [-6.519, 3.544, -3.136], [-6.519, 0.879, -3.136], [-2.173, 3.544, -3.136], [-2.173, 0.879, -3.136], [-10.865, 3.544, -3.136], [-10.865, 0.879, -3.136], [-2.173, 7.088, -0.627], [-2.173, 4.424, -0.627], [-10.865, 7.088, -0.627], [-10.865, 4.424, -0.627], [-6.519, 7.088, -0.627], [-6.519, 4.424, -0.627], [-4.346, 3.544, 0.627], [-4.346, 0.879, 0.627], [-13.038, 3.544, 0.627], [-13.038, 0.879, 0.627], [-8.692, 3.544, 0.627], [-8.692, 0.879, 0.627], [-13.038, 7.088, 3.136], [-13.038, 4.424, 3.136], [-8.692, 7.088, 3.136], [-8.692, 4.424, 3.136], [-4.346, 7.088, 3.136], [-4.346, 4.424, 3.136], [-2.173, 3.544, 4.391], [-2.173, 0.879, 4.391], [-10.865, 3.544, 4.391], [-10.865, 0.879, 4.391], [-6.519, 3.544, 4.391], [-6.519, 0.879, 4.391], [-10.841, 7.163, 6.896], [-10.905, 4.47, 6.942], [-6.518, 7.089, 6.898], [-6.509, 4.423, 6.846], [-2.149, 7.15, 6.898], [-2.2, 4.473, 6.84], [-8.714, 3.428, 7.964], [-4.339, 3.463, 7.986], [-0.061, 3.554, 8.091], [-13.007, 0.92, 8.258], [-8.686, 0.83, 8.319], [-4.318, 0.856, 8.371], [-8.009, 4.706, 10.219], [-1.186, 4.934, 10.288], [-4.518, 4.866, 10.317], [-12.394, 6.876, 10.671], [-9.64, 6.812, 10.719], [-6.323, 6.911, 10.731], [-2.996, 6.993, 10.785], [-1.293, 1.718, 11.894], [-11.088, 2.215, 11.939], [-4.568, 1.808, 11.991], [-7.852, 1.825, 12.011], [-6.232, 4.026, 12.254], [-2.894, 3.992, 12.28], [-12.711, 4.177, 12.376], [-9.445, 4.161, 12.392], [-4.539, 6.13, 12.898], [-1.348, 6.164, 12.916], [-7.814, 6.139, 13.011], [-11.088, 6.129, 13.014], [-12.67, 1.087, 13.882], [-9.514, 1.074, 13.9], [-6.21, 1.046, 13.953], [-2.919, 1.054, 13.954], [-4.563, 3.255, 14.358], [-1.303, 3.268, 14.377], [-7.826, 3.259, 14.405], [-11.093, 3.303, 14.462], [-2.938, 5.333, 15.129], [-6.202, 5.321, 15.154], [-12.738, 5.366, 15.214], [-9.444, 5.356, 15.234], [-11.096, 0.406, 15.914], [-1.298, 0.414, 15.888], [-4.57, 0.39, 15.904], [-7.839, 0.41, 15.915], [-12.725, 2.559, 16.62], [-2.946, 2.564, 16.622], [-6.199, 2.549, 16.628], [-9.46, 2.545, 16.629], [-11.098, 4.658, 17.307], [-1.32, 4.661, 17.303], [-4.571, 4.651, 17.287], [-7.821, 4.645, 17.307], [-12.729, 6.795, 18.036], [-2.941, 6.77, 18.012], [-6.205, 6.762, 18.032], [-9.463, 6.779, 18.045], [-11.098, 1.821, 18.743], [-1.329, 1.821, 18.737], [-4.578, 1.796, 18.747], [-7.824, 1.805, 18.767], [-12.732, 3.962, 19.445], [-2.954, 3.93, 19.442], [-6.198, 3.896, 19.446], [-9.464, 3.917, 19.434], [-11.124, 6.08, 20.167], [-1.313, 6.083, 20.189], [-4.542, 6.054, 20.16], [-7.844, 6.031, 20.173]]}, "structure_relaxed_in_r2scan": {"lattice_angstrom": [[0.0, 7.089, 0.0], [-13.038, 0.0, 0.0], [0.407, 2.689, 36.42]], "species": ["Sc", "Sc", "Sc", "Sc", "Ru", "Ru", "Ru", "Ru", "Sc", "Sc", "Sc", "Sc", "Ru", "Ru", "Ru", "Ru", "Sc", "Sc", "Sc", "Sc", "Se", "Cd", "Se", "Cd", "Cd", "Se", "Cd", "Se", "Se", "Se", "Sc", "Se", "Se", "Cd", "Cd", "Se", "Cd", "Cd", "Se", "Cd", "Se", "Cd", "Se", "Cd", "Se", "Cd", "Se", "Cd", "Se", "Cd", "Se", "Cd", "Se", "Cd", "Se", "Cd", "Se", "Cd", "Se", "Cd", "Se", "Cd", "Se", "Cd", "Se", "Cd", "Se", "Cd", "Se", "Cd", "Se", "Cd", "Se", "Cd", "Se", "Cd", "Se", "Cd", "Se", "Cd", "Se", "Cd", "Se", "Cd", "Se", "Cd", "Cd", "Cd", "Se", "Se", "Se", "Se", "Se", "Se", "Cd", "Cd", "Cd", "Sc", "Se", "Se", "Se", "Se", "Sc", "Sc", "Sc", "Sc", "Ru", "Ru", "Ru", "Ru", "Sc", "Sc", "Sc", "Sc", "Ru", "Ru", "Ru", "Ru", "Sc", "Sc", "Sc", "Sc", "Ru", "Ru", "Ru", "Ru", "Sc", "Sc", "Sc", "Sc", "Ru", "Ru", "Ru", "Ru", "Sc", "Sc", "Sc", "Sc", "Ru", "Ru", "Ru", "Ru", "Sc", "Sc", "Sc", "Sc", "Ru", "Ru", "Ru", "Ru"], "cartesian_positions_angstrom": [[-3.377, 5.508, -15.542], [-0.104, 5.559, -15.549], [-9.83, 5.488, -15.542], [-6.606, 5.48, -15.509], [-11.546, 0.516, -14.749], [-1.703, 0.53, -14.727], [-8.254, 0.468, -14.738], [-4.958, 0.494, -14.653], [-6.597, 2.677, -14.25], [-9.941, 2.665, -14.23], [-3.27, 2.692, -14.198], [-0.078, 2.711, -14.127], [-11.584, 4.779, -13.367], [-1.65, 4.803, -13.329], [-8.284, 4.656, -13.362], [-4.948, 4.599, -13.205], [-9.968, 6.739, -12.694], [-3.32, 6.713, -12.67], [-6.656, 6.612, -12.614], [-0.112, -0.162, -12.586], [-8.197, 1.817, -12.303], [-5.058, 2.026, -11.89], [-0.075, 4.401, -11.475], [-10.23, 3.636, -11.289], [-3.074, 3.966, -11.149], [-8.487, 5.607, -10.739], [-6.114, 4.28, -10.646], [-1.894, 1.096, -10.746], [-11.293, 0.949, -10.611], [-5.14, -0.092, -10.326], [-0.045, 2.557, -9.655], [-2.151, 4.222, -8.386], [-11.011, 4.129, -8.306], [-2.26, -0.16, -8.389], [-10.875, 6.808, -8.292], [-6.506, 4.203, -7.966], [-6.495, 6.886, -7.994], [-8.8, 3.401, -6.907], [-8.759, 0.717, -6.967], [-4.253, 3.422, -6.871], [-4.247, 0.772, -6.862], [-13.095, 3.5, -6.749], [-13.086, 0.798, -7.02], [-4.346, 7.088, -4.391], [-4.346, 4.424, -4.391], [-13.038, 7.088, -4.391], [-13.038, 4.424, -4.391], [-8.692, 7.088, -4.391], [-8.692, 4.424, -4.391], [-6.519, 3.544, -3.136], [-6.519, 0.879, -3.136], [-2.173, 3.544, -3.136], [-2.173, 0.879, -3.136], [-10.865, 3.544, -3.136], [-10.865, 0.879, -3.136], [-2.173, 7.088, -0.627], [-2.173, 4.424, -0.627], [-10.865, 7.088, -0.627], [-10.865, 4.424, -0.627], [-6.519, 7.088, -0.627], [-6.519, 4.424, -0.627], [-4.346, 3.544, 0.627], [-4.346, 0.879, 0.627], [-13.038, 3.544, 0.627], [-13.038, 0.879, 0.627], [-8.692, 3.544, 0.627], [-8.692, 0.879, 0.627], [-13.038, 7.088, 3.136], [-13.038, 4.424, 3.136], [-8.692, 7.088, 3.136], [-8.692, 4.424, 3.136], [-4.346, 7.088, 3.136], [-4.346, 4.424, 3.136], [-2.173, 3.544, 4.391], [-2.173, 0.879, 4.391], [-10.865, 3.544, 4.391], [-10.865, 0.879, 4.391], [-6.519, 3.544, 4.391], [-6.519, 0.879, 4.391], [-10.852, 7.156, 6.918], [-10.921, 4.464, 6.918], [-6.509, 7.096, 6.932], [-6.516, 4.429, 6.821], [-2.145, 7.149, 6.926], [-2.208, 4.473, 6.819], [-8.724, 3.434, 7.973], [-4.349, 3.452, 7.997], [-0.078, 3.559, 8.124], [-13.011, 0.926, 8.24], [-8.694, 0.832, 8.272], [-4.308, 0.839, 8.349], [-8.013, 4.695, 10.208], [-1.204, 4.933, 10.291], [-4.516, 4.824, 10.307], [-12.395, 6.843, 10.674], [-9.644, 6.783, 10.714], [-6.317, 6.845, 10.765], [-3.042, 6.994, 10.818], [-1.293, 1.68, 11.832], [-11.099, 2.229, 11.94], [-4.578, 1.805, 11.978], [-7.863, 1.764, 11.952], [-6.244, 3.998, 12.291], [-2.898, 3.982, 12.306], [-12.711, 4.194, 12.393], [-9.446, 4.171, 12.406], [-4.548, 6.143, 12.928], [-1.334, 6.182, 12.934], [-7.823, 6.167, 13.026], [-11.09, 6.16, 13.016], [-12.69, 1.117, 13.88], [-9.51, 1.1, 13.908], [-6.219, 1.06, 13.948], [-2.918, 1.082, 13.955], [-4.558, 3.268, 14.377], [-1.31, 3.297, 14.405], [-7.832, 3.276, 14.424], [-11.1, 3.325, 14.467], [-2.949, 5.355, 15.169], [-6.208, 5.336, 15.181], [-12.733, 5.386, 15.246], [-9.45, 5.367, 15.256], [-11.1, 0.413, 15.917], [-1.305, 0.43, 15.897], [-4.568, 0.406, 15.91], [-7.843, 0.418, 15.923], [-12.715, 2.568, 16.639], [-2.952, 2.562, 16.642], [-6.201, 2.536, 16.645], [-9.456, 2.551, 16.638], [-11.098, 4.666, 17.335], [-1.323, 4.679, 17.319], [-4.567, 4.66, 17.308], [-7.819, 4.66, 17.324], [-12.725, 6.801, 18.065], [-2.949, 6.781, 18.038], [-6.198, 6.764, 18.042], [-9.454, 6.777, 18.058], [-11.081, 1.815, 18.752], [-1.325, 1.822, 18.745], [-4.578, 1.81, 18.773], [-7.823, 1.8, 18.783], [-12.729, 3.959, 19.463], [-2.941, 3.934, 19.47], [-6.2, 3.906, 19.47], [-9.458, 3.916, 19.458], [-11.117, 6.072, 20.2], [-1.298, 6.082, 20.207], [-4.544, 6.035, 20.193], [-7.837, 6.019, 20.187]]}}], "notes_on_the_results": {"notes": ["in cell 1 the two interfaces together are rich in the semiconductor's anions, as the search could choose among a face's endings and add atoms; a real contact with fewer to draw on could have another barrier", "at electron barriers under 0.16 eV the Fermi level is inside r²SCAN's own conduction band, whose electrons may hold the barrier up", "in its cell the two crystals have mixed, so the interface isn't abrupt: the barrier there is that of the mixed layer found, and not of the contact's own crystal and face, and the interface energy includes the heat of that reaction, as far as this thin cell and short search let it go", "the search could add or remove atoms at the chemical potentials given, as if from a reservoir, and the interface energy includes what that gained; had the two crystals been their only source, with pure elements left over, the same cells would give 0.05 J/m², or less if those elements reacted in turn", "the calculated gap is 0.2 to 0.4 eV narrower than the measured one"]}, "run_times": ["structure search with the learned potential PET-MAD (150 atoms): 781 s on 16 vCPUs (AMD EPYC).", "r²SCAN relaxation in our DFT code (150 atoms): 557 s on 16 vCPUs (AMD EPYC).", "r²SCAN single point in our DFT code (150 atoms): 1,686 s on 16 vCPUs (AMD EPYC)."]}